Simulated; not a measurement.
{"material": "amorphous SiO₂/largely crystalline HfO₂ with an oxide layer of 75% Tc and 25% Ba", "family": "dipole layers between amorphous silica and largely crystalline hafnia", "design": {"dopant": "Tc", "codopant": "Ba", "share": 25}, "added_cations_1e14_per_cm2": {"Ba": 1.81, "Tc": 5.44}, "method": "Learned potentials made this structure. NEP89 quenched the two films, and PET-MAD relaxed them, and then, with every mass set to 25 u, melted the middle of the stack at 5000 K, held it at 3200 K for 4.5 ps, cooled it to 1400 K in 9 ps and then to 100 K, and relaxed it. r²SCAN at 500 eV (PAW, Γ point, dipole correction) then relaxed it for up to 12 steps, towards 0.12 eV/Å. Atoms tagged 0 stayed where the potentials put them, and those tagged 2 moved as one body. The undoped stacks' and crystalline oxides' values were calculated beforehand in the DFT code, with the same PAW files. A threshold shift is the vacuum step of a blank, which is the same stack with a layer of HfO₂, less this stack's. In trials with Tc alone, no chain of bonds joined the silica to the hafnia in 8 of 11 cells. The shift of such a cell is that of two separate faces with the oxide between them, and not of a bonded gate stack.", "check_against_measurements": {"summary": "This method missed its check against measured shifts twice. At first, against the stack with no layer, only three of La, Al, Y, Mg and Sc had the right sign, where four were asked. The blank was brought in after that, and Ti, Ta, Sr and three lanthanides were tried, the last with Y standing in for them in the melt. Differences between layers were then 0.32 V off (root mean square), where 0.25 was allowed and predicting no change gives 0.44. Against the blank, ten of the 11 shifts were too negative, and two of the three measured as positive weren't reproduced. The most negative shift was about twice the largest reported for it, and for the four new elements with negative measured shifts, differences were no better than predicting none. So the check supports a large change's direction, and not its size. Most measured doses are unknown, and two values are inferred from abstracts. The other elements, and the gap, thickness and energy, are unchecked.", "properties": {"threshold shift": {"bar": "missed, with differences between layers 0.32 V off, where 0.25 was allowed and predicting no change gives 0.44, and two of three measured positive shifts not reproduced", "least_change_taken_as_resolved": "0.75 V"}}}, "limits": "There is no silicon channel, gate metal or fixed charge, and the layer was put at the interface by hand. The potentials have no explicit long-range electrostatics. PET-MAD's energies favour large dipoles more than r²SCAN's do, so it probably exaggerates differences between layers. The slab's free faces can set its gap. The melt's height is fixed by an assumed volume for each oxide, which the added thickness mostly repeats.", "zero_of_the_shifts": "The blank only adds HfO₂ to HfO₂, which should shift nothing, yet its vacuum step lies 0.26 ± 0.05 V from that of the stack with no layer, for an unknown cause. So the zero of these shifts is unsure by about that much, and those from the blank were mostly more negative than the measured ones.", "failed": "Only 88 of the 128 cells gave a value, which is too few for a fair mean. Left out: 39 because the gap was under 0.2 eV; 1 because two atoms came too close in each of three melts.", "run_times": ["melt and quench of 2 cells with the learned potential PET-MAD, 64 runs (175 atoms): 2,248 to 10,662 s each on 4 vCPUs (AMD EPYC, Intel Xeon).", "r²SCAN relaxation, 127 runs (175 atoms): 218 to 2,602 s each on 16 vCPUs (AMD EPYC, Intel Xeon).", "HSE06 single point, 2 runs (175 atoms): 895 to 1,028 s each on 16 vCPUs (AMD EPYC)."]}